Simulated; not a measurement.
{"formula": "NaGaO2", "space_group": "Pna2_1", "property": "point defect", "of": {"defect": "Na vacancy"}, "method": {"name": "r²SCAN supercell at one k-point, searched from several starting structures in PBEsol, corrected for its size, and set against HSE06's band edges", "program": "VASP 6.6.1, with our DFT code for the band edges and the permittivity, and pydefect 0.10.1 for the correction", "known_error": "This sort of defect wasn't checked systematically, but donors' levels deeper than 0.1 eV were 0.4 eV from measured ones on average, and anion vacancies' 0.6 eV, and localised holes were up to 0.8 eV too deep; formation energies were 0.5 eV off for Schottky and Frenkel pairs, nearly all in halides, and a like calculation of neutral oxygen vacancies was 0.8 eV off."}, "notes": ["Charges from +3 to −1 were calculated, in a supercell of 64 atoms whose images lie 10.5 Å apart. There, at one mean-value k-point, away from Γ, VASP relaxed 13 defect structures with PBEsol, and then, with r²SCAN, the best at each charge that the defect held. A relaxation stops, often at its first step in the second functional, once it is predicted to gain under 4 meV more in the first or 8 meV in the second, and that gain is counted. One that runs out of steps may have up to 50 meV left. The size correction (after Kumagai and Oba) uses a static permittivity of 5.3 to 6.8 by axis.", "The remaining notes are on the crystal's structure and ground state.", "The gap in r²SCAN is typically 20 to 30% too narrow, by our tests."], "caution": "Some of these results are doubtful; see the notes after them.", "structure": {"cell": {"a": 5.516, "b": 7.189, "c": 5.284}, "sites": [["Na", "4a", 0.0673, 0.1225, 0], ["Ga", "4a", 0.0639, 0.6262, 0.0159], ["O", "4a", 0.0398, 0.5888, 0.3617], ["O", "4a", 0.1124, 0.1632, 0.4353]], "relaxed_in": "r²SCAN", "starting_structure": "a measured one from the Crystallography Open Database"}, "values": {"host_band_gap_eV": 4.66, "stable_charges": [0, -1], "further_charges_may_be_stable": true, "transition_levels": [{"charges": "0/-1", "above_valence_band_eV": 1.77, "below_conduction_band_eV": 2.89, "kind": "hole localised at the defect"}], "formation_energy_with_fermi_level_at_valence_band_top_eV": {"+2": 2.38, "0": 1.99, "-1": 3.75}, "formation_energy_with_fermi_level_in_mid_gap_eV": 1.42, "growth_for_these_energies": {"favours_the_defect": "most", "chemical_potentials_from_elements_at_0_K_eV": {"Na": -2.47}, "in_equilibrium_with": ["O₂ gas at 1000 K and 1 bar", "solid Ga₂O₃ from the Materials Project"]}, "opposite_growth": {"chemical_potentials_from_elements_at_0_K_eV": {"Na": -0.31}, "in_equilibrium_with": ["solid Na₇Ga₁₃", "solid Na₈Ga₂O₇ from the Materials Project"], "adds_to_formation_energy_eV": 2.16}, "unpaired_electrons": {"0": 1, "-1": 0}, "capture_of_a_carrier": {"charge_before": 0, "captures": "electron", "zero_phonon_line_eV": 2.89, "relaxation_energy_eV": 1.05, "mean_phonon_energy_meV": 52, "huang_rhys_factor": 20.3, "classical_barrier_to_nonradiative_capture_eV": 0.8, "emission_peak_if_radiative_eV": 1.84, "emission_width_at_300_K_eV": 0.63}}, "ground_state": {"method": "r²SCAN", "program": "our DFT code", "energy_above_hull_meV_per_atom": 0, "magnetic_order": "none"}, "notes_on_the_results": {"notes": ["Aligned by the mean electrostatic potential, HSE06's valence-band top lies 0.76 eV below r²SCAN's, and its conduction-band bottom 0.34 eV above r²SCAN's, whose gap is 3.56 eV with the supercell's settings. Unless it is said below, a deep level stays put while those edges move, so its depth changes by that edge's shift.", "At the level (0/−1) the hole is localised on a single O (one with 2 Ga and 1 Na neighbours). Its energy is taken from the orbital that it empties, in the distorted cell with that orbital filled, since r²SCAN would spread it out, and moves with the valence-band top from r²SCAN to HSE06. It isn't known whether the defect can turn positive, since no starting structure put a second hole into the first one's distortion.", "At a charge of −1, its 4 nearest O (at first 2.28 to 2.33 Å away) move by up to 0.2 Å outwards. At a charge of 0 the defect has the localised hole. 84% of its orbital is on one O. The O's 2 bonds to Ga, of 1.83 Å, lengthen by 0.12 Å, and its bond to Na, of 2.20 Å, lengthens by 0.12 Å.", "At a charge of 0 the defect can capture an electron from the conduction-band bottom, which frees 2.89 eV. The atoms then move, by 2.4 amu^½ Å in mass-weighted distance, and give 1.05 eV to phonons, so the emission peaks at 1.84 eV. Of that relaxation, 0.35 eV is the correction for the cell's size, mostly for the ions' polarisation beyond it. The motion and its forces are only those within the cell. By the forces that set off that motion, the phonons' mean energy is 52 meV, and so the Huang–Rhys factor is 20. That makes the band 0.55 eV wide at half its height in the cold, and 0.63 eV at 300 K. The two states' parabolas cross 0.80 eV up, which is the classical barrier to capture without light. Any error in HSE06's gap passes into these energies. Stiff modes rule the phonons' mean energy, so the Huang–Rhys factor is a lower bound. In our tests in GaN, this method's emission peaks were 0.15 to 0.9 eV too low.", "With the Fermi level at the valence-band top, Ga on Na's site and a distant vacancy of Ga together cost 1.6 eV less, so there this vacancy may turn into such a pair. By this method a hole also traps itself in the perfect crystal, by 0.68 eV, so no more than the rest of its depth binds it to the defect.", "With the Fermi level at the valence-band top, the formation energy is 3.00 eV at a charge of +1. By these runs that charge is never stable, and in a larger cell the defect may not keep it.", "O₂ is taken as no richer than at 1000 K and 1 bar, and all else is at 0 K. With the Fermi level less than 0.90 eV below the conduction-band bottom its energy is below zero, so it would form until it had pushed the Fermi level back.", "HSE06 often makes so wide a gap too narrow, by a few tenths of an eV or, in the widest, by over 2 eV, so levels may lie further from one edge or both than is given, and one just inside the true gap may be missed. The edges' error also passes into the formation energies of charged states, and of those with a shallow or localised carrier."]}, "run_times": {"this_property": ["Our DFT code, r²SCAN single point (16 atoms, 48 k-points): 7 s on 4 vCPUs (AMD EPYC).", "Our DFT code, HSE06 single point with band energies (16 atoms, 36 k-points, bands at 1 k-point): 28 s on 16 vCPUs (Intel Xeon).", "Our DFT code, r²SCAN single point with band energies (16 atoms, 96 k-points, bands at 4 k-points): 17 s on 4 vCPUs (Intel Xeon 6975P-C).", "Our DFT code, r²SCAN DFPT Γ-point phonons, permittivity and Born charges with their ground state (16 atoms, 48 k-points, further k-points of its own for the field's response): 1.7 min on 4 vCPUs (Intel Xeon 6975P-C).", "pydefect, finite-size charge corrections, 24 runs: 2 to 4 s each on 4 vCPUs (Intel Xeon), summing to 66 s.", "Its runs, timed or not, include those on the perfect crystal, and any on an element, but not those behind its hull of competing phases."]}}